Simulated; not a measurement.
{"formula": "Mg4Pd7Ga6", "space_group": "Im-3m", "property": "relaxed structure and formation energy", "method": {"name": "r²SCAN", "program": "dft", "known_error": "On alloys and other crystals with few anions or none in our tests, it missed measured formation enthalpies by 0.05 eV per atom and volumes by 1.5% on average. Its competing phases and elements may have used any of our builds. Put on one zero, their energies agreed within 0.13 meV per atom in nine of ten, but about one magnetic run in fifty ended in another state."}, "notes": ["A learned potential took the relaxation's first steps, and DFT finished it. No distortion of lower symmetry was looked for, except any that an order of spins or orbitals brings, so the crystal may be unstable against one.", "The hull is built from a list of measured and predicted phases of these elements, in the same method. Most of those were relaxed by a learned potential and then loosely by DFT, which in a few left the potential's cell as it was.", "In our tests the cohesive energies of 22 transition metals missed by 0.4 eV per atom on average, and a compound carries its elements' errors in proportion.", "The states at the Fermi level are averaged over about 0.1 eV.", "A label such as Pd1 counts that element's sites, in the structure's order.", "The formation energy is relative to hcp Mg, fcc Pd (ferromagnetic in r²SCAN, unlike the real metal; the moments lower that metal by about 10 meV per Pd atom) and α-Ga.", "Our list of phases has no other structure of this formula, so none was compared."], "structure": {"cell": {"a": 8.184}, "sites": [["Mg", "8c", 0.25, 0.25, 0.25], ["Pd", "2a", 0, 0, 0], ["Pd", "12d", 0.25, 0, 0.5], ["Ga", "12e", 0.3104, 0, 0]], "relaxed_in": "r²SCAN", "before_relaxation": {"source": "a calculated one from the Alexandria database", "space_group": "Im-3m", "cell": {"a": 8.268}, "sites": [["Mg", "8c", 0.25, 0.25, 0.25], ["Pd", "2a", 0, 0, 0], ["Pd", "12d", 0.25, 0, 0.5], ["Ga", "12e", 0.3104, 0, 0]]}}, "values": {"formation_energy_eV_per_atom": -0.615, "energy_above_hull_meV_per_atom": 21, "cohesive_energy_eV_per_atom": 3.71, "band_gap_eV": 0.0, "states_at_fermi_level_per_eV_per_atom": 0.35, "unenhanced_sommerfeld_coefficient_mJ_per_K2_per_mol_of_atoms": 0.83, "density_g_per_cm3": 7.64, "volume_Å3_per_atom": 16.12, "magnetic_order": "none", "dimensions_of_bonding": 3, "is_polar": false, "nearest_neighbours_Å": {"Pd–Ga": 2.54, "Mg–Pd": 2.89}, "neighbours": {"Mg": "6 Pd at 2.89 Å and 6 Ga at 2.94 Å [distorted cuboctahedron]", "Pd1": "6 Ga at 2.54 Å [octahedron]", "Pd2": "4 Ga at 2.57 Å, 4 Pd at 2.89 Å and 4 Mg at 2.89 Å [cuboctahedron]", "Ga": "5 Pd (1 at 2.54 and 4 at 2.57 Å) and 4 Mg at 2.94 Å"}, "shortest_distances_of_other_pairs_Å": {"Ga–Ga": 3.1}, "lowest_mixture_of_other_formulas": [{"formula": "MgPdGa", "space_group": "Pnma", "share_of_atoms": 0.529, "formation_energy_eV_per_atom": -0.594, "structure_is_by_analogy": true}, {"formula": "PdGa", "space_group": "P2_13", "share_of_atoms": 0.235, "formation_energy_eV_per_atom": -0.656, "structure_is_from": "the Materials Project"}, {"formula": "MgPd2Ga", "space_group": "Fm-3m", "share_of_atoms": 0.235, "formation_energy_eV_per_atom": -0.71, "structure_is_from": "the Materials Project"}], "energy_above_that_mixture_meV_per_atom": 21}, "notes_on_the_results": {"notes": ["The relaxed crystal is itself among the listed phases, one from Alexandria.", "No lower state came from starting with parallel or opposed spins."]}, "run_times": {"relaxation_and_ground_state": ["The learned potential PET-MAD, first guess at the structure, which DFT may not use (17 atoms): 13 s on 4 vCPUs (Intel Xeon).", "r²SCAN single point, 10 runs (17 atoms): from 8 s (5×5×5 k-mesh, light settings) to 39 s (5×5×5 k-mesh, spin-polarised, light settings) on 4 vCPUs (Intel Xeon), summing to 3.1 min.", "r²SCAN single point, 2 runs (34 atoms, 54 k-points, spin-polarised, light settings): 11 to 19 s each on 16 vCPUs (AMD EPYC).", "r²SCAN relaxation (17 atoms, 6×6×6 k-mesh, 5 steps): 10 s on 16 vCPUs (AMD EPYC).", "r²SCAN single point with band energies (17 atoms, 6×6×6 k-mesh, bands at 50 k-points): 11 s on 16 vCPUs (AMD EPYC).", "Together these used 27 vCPU-minutes."]}}